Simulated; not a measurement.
{"formula": "LiCoO2", "space_group": "R-3m", "property": "relaxed structure and ground state", "method": {"name": "PBE", "program": "VASP 6.6.1", "in_general": "The crystal is relaxed with density functional theory in VASP, a plane-wave PAW code, using PBE, a GGA functional, with spin. DFT starts from a learned potential's guess (PET-MAD or PET-OMat) where that lies near the starting structure, and from the starting structure too where the guess goes far. A few collinear magnetic orders are tried wherever a moment survives, and the relaxation keeps the starting symmetry unless such an order lowers it. All this is at 0 K, for perfectly ordered crystals, without zero-point energy, spin–orbit coupling, a Hubbard U or long-range dispersion forces. VASP gives the energies, forces and stresses, and our own optimiser moves the atoms and the cell, with the stress corrected for the finite cutoff."}, "values": {"volume_Å3_per_atom": 8.22, "density_g_per_cm3": 4.94, "formation_energy_eV_per_atom": -1.485, "band_gap_eV": 1.04, "least_direct_gap_eV": 1.07, "magnetic_order": "none"}, "structure": {"cell": {"a": 2.85, "c": 14.021}, "sites": [["Li", "3a", 0, 0, 0], ["Co", "3b", 0, 0, 0.5], ["O", "6c", 0, 0, 0.2391]], "relaxed_in": "PBE", "starting_structure": "a measured one from the Crystallography Open Database", "before_relaxation": {"space_group": "R-3m", "cell": {"a": 2.815, "c": 14.052}, "sites": [["Li", "3a", 0, 0, 0], ["Co", "3b", 0, 0, 0.5], ["O", "6c", 0, 0, 0.2397]]}}, "measured": ["Measured at 298 K: a = 2.815 Å and c = 14.052 Å (Lin et al., Crystal Growth & Design, 2012; COD 4505482). The relaxed volume is 2.3% larger. In the measured cell, the relaxed fractional coordinates put every atom within 0.01 Å of its measured place."], "notes_on_the_results": {"notes": ["Relaxed LiCoO₂: space group R-3m, 4 atoms in the primitive cell, 8.22 Å³ per atom, 4.94 g/cm³", "Neighbours: Li has 6 O at 2.11 Å [LiO₆ octahedron, angles 85 to 95°]. Co has 6 O at 1.93 Å [CoO₆ octahedron, angles 85 to 95°]. O has 3 Co at 1.93 Å and 3 Li at 2.11 Å. The shortest Li–Li distance is 2.85 Å, Co–Co 2.85 Å and Li–Co 2.86 Å.", "Formation energy: −1.485 eV per atom, from bcc Li (space group Im-3m), ferromagnetic hcp Co (space group P6_3/mmc) and O₂ molecules.", "Magnetism: no moments. No lower state came from starting with parallel or opposed spins.", "Band gap (PBE): 1.04 eV, indirect, from a point near k = (0.19, 0.01, 1.22) to a point near k = (0.27, 0, 1.12). At their nearest, the two edges' k-points lie 0.19 Å⁻¹ apart. The least direct gap is 1.07 eV, at a point near k = (0.25, 0, 1.1). Here k is in the reciprocal axes of the conventional cell."]}, "run_times": {"this_calculation": ["VASP, PBE single point, 8 runs: from 7 s (4 atoms, 108 k-points, light settings) to 4.8 min (4 atoms, 432 k-points, spin-polarised, light settings) on 16 vCPUs, summing to 14 min.", "The learned potential PET-OMat, finite-difference Hessian to precondition DFT's relaxation, 2 runs (4 atoms): 8 to 10 s each on 4 vCPUs (AMD EPYC).", "VASP, PBE relaxation, 2 runs (4 atoms, 2 steps): 15 s (196 k-points) and 18 s (784 k-points) on 16 vCPUs.", "VASP, PBE single point with band energies (4 atoms, 256 k-points, bands at 207 k-points): 17 s on 16 vCPUs (Intel Xeon).", "Together these used 3.9 vCPU-hours."]}}